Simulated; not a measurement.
{"formula": "Nb6GaGe", "space_group": "Pm-3", "property": "plasma frequency and Fermi velocity", "method": {"name": "r²SCAN", "program": "The DFT code and BoltzTraP2 26.3.1", "known_error": "In our tests on 28 metals, its plasma frequencies missed the measured ones by 13% in the median and were mostly too high, most of all in the magnets Fe and FeSn, at 1.7 and 2.6 times the measured."}, "notes": ["BoltzTraP2 interpolated the bands from 589 irreducible k-points. The sums over the Fermi surface are at 300 K, without spin–orbit coupling. The plasma frequency is Drude's, unscreened. All electrons are taken to have one mean free path λ, which isn't calculated. Correlations that make electrons heavier are left out."], "structure": {"cell": {"a": 5.154}, "sites": [["Nb", "6f", 0.2533, 0, 0.5], ["Ga", "1a", 0, 0, 0], ["Ge", "1b", 0.5, 0.5, 0.5]], "relaxed_in": "r²SCAN", "starting_structure": "a calculated one from the Materials Project"}, "values": {"plasma_frequency_eV": 3.97, "rms_fermi_velocity_1e5_m_per_s": 2.67, "resistivity_times_mean_free_path_1e-16_ohm_m2": 9.05}, "ground_state": {"method": "r²SCAN", "program": "dft", "energy_above_hull_meV_per_atom": 51, "magnetic_order": "none"}, "notes_on_the_results": {"notes": ["On their own k-mesh, these sums have 1.44 states per eV and atom at the Fermi level."]}, "run_times": {"this_property": ["r²SCAN single point with band energies, 2 runs (8 atoms, 432 k-points): 7 s (bands at 45 k-points) and 20 s (bands at 90 k-points) on 4 vCPUs.", "r²SCAN single point with band energies, 5 runs (8 atoms, 432 k-points): from 7 s (bands at 238 k-points) to 26 s (bands at 320 k-points) on 16 vCPUs, summing to 67 s.", "BoltzTraP2, band interpolation and Boltzmann transport, 4 runs (8 atoms): from 3 s (8 bands, 45 irreducible k-points) to 7 s (10 bands, 589 irreducible k-points) on 4 vCPUs (AMD EPYC), summing to 18 s.", "Together these used 21 vCPU-minutes."]}}